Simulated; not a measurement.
{"material": "amorphous Mg₀.₆Zr₀.₄O₁.₄ on Ga₂AsP", "family": "amorphous insulators on silicon, germanium and other cubic channels", "design": {"channel": "Ga2AsP", "host": "Mg", "guest": "Zr", "share": 0.4, "nitrogen": 0}, "what": "one periodic stack of amorphous Mg₀.₆Zr₀.₄O₁.₄ and Ga₂AsP(001), with two interfaces", "formula": "Ga48Mg34Zr23As20O92P20", "method": "A stack is periodic, with two abrupt interfaces on Ga₂AsP(001), and has no native oxide, interlayer, hydrogen or fixed charge. Both of the channel's faces end in Ga. The insulator has just enough extra anions to take the electrons of the faces' cut bonds. The channel is an unstrained, ordered cell of eight atoms, and not a random alloy. The insulator was melted and quenched between the faces by the learned potential PET-MAD, with every mass set to 25 u, under restraints that keep the channel whole, its back bonds free of anions, the anions apart and the film unpolarised. Then r²SCAN relaxed it for up to about eight steps at one k-point, with the channel's inner planes held, and lined up the two sides by the potentials at their atoms. The insulator's edges are medians over 6 cells of the glass alone, which PET-MAD quenched and r²SCAN relaxed. They are from PBE0 with 1/ε∞ of exact exchange, in one snapshot of PET-MAD's zero-point and 300 K vibrations. The channel's edges are HSE06's at r²SCAN's lattice, with the valence edge raised as spin–orbit coupling raises r²SCAN's. The code is our DFT code, but for the channel's lattice and spin–orbit shift and the glass's ε∞, which are VASP's.", "check_against_measurements": {"summary": "This method failed its check, against internal photoemission from one group on 12 channels and photoemission from seven groups on silicon. Between channels, a change in the insulator's conduction edge over the channel's valence edge was 0.68 eV off (root mean square), where 0.5 was allowed and predicting no change gives 0.70. A change of insulator was 0.69 eV off for electrons, against 0.64, and 0.87 for holes, against 0.92. Without silica, both were about twice as far off as predicting no change. Against internal photoemission, the conduction edges of insulators other than silica lay 0.5 eV too low on silicon, on average, and 0.5 eV too high on germanium. Barriers for holes were 0.7 eV too high on average, and Al₂O₃'s and HfO₂'s on silicon 0.9 to 2.3 eV too high. Nine of the alloy channels weren't compared, SiGe among them. The channel's gap, which the barrier for electrons subtracts, is unchecked, as are the density, the permittivity and the bonds.", "properties": {}}, "caveats": ["The potential feels no long-range field, and it sets where the ions near the interface end up, and so the interface's dipole. Melting eight pairs again in r²SCAN moved their mean barriers by up to 0.7 eV, and the standard errors leave that out.", "A stack has a gap if r²SCAN gives it over 0.3 eV at its one k-point. The others are averaged in, and the mean is unsound if they are the majority.", "By our own rule, a cell is partly crystallised if its cations' strongest Bragg peak is over half a perfect crystal's. Glassy ones have 0.15 to 0.4 of it, and some lie between.", "The hybrid's gaps of these glasses can miss those of real films by about 2 eV either way. Silica's is 9.9 eV against a measured 8.9 (Afanas'ev and Stesmans, 2000)."], "this_stack": {"electron_barrier_ev": 1.576, "hole_barrier_ev": 2.627, "r2scan_gap_at_one_k_point_ev": 2.003}, "mean_of_all_stacks": {"electron_barrier_ev": 1.433, "hole_barrier_ev": 2.771, "percent_with_a_gap": 100.0}, "partly_crystallised": false, "strongest_bragg_peak_of_the_cations": 0.372, "mean_atom_of_the_channel_faces": {"bonds_to_insulator_anions": 1.938, "bonds_to_insulator_cations": 0.25, "bonds_along_the_face": 0.0, "share_with_under_four_bonds": 0.062}, "largest_force_left_ev_angstrom": 0.043, "quench_ps": 13.8, "structure_from_learned_potential": {"lattice_angstrom": [[11.115, 0.0, 0.0], [0.0, 11.115, 0.0], [0.0, 0.0, 31.014]], "sites_fractional": [["Ga", 0.9646, 0.9545, 0.4587], ["Ga", 0.3112, 0.2958, 0.458], ["Ga", 0.0466, 0.5241, 0.4363], ["Ga", 0.2375, 0.7397, 0.4492], ["Ga", 0.5591, 0.0216, 0.4538], ["Ga", 0.7432, 0.269, 0.4441], ["Ga", 0.5306, 0.5188, 0.4402], ["Ga", 0.7422, 0.7408, 0.4453], ["P", 0.1504, 0.3678, 0.4067], ["As", 0.3881, 0.1253, 0.4132], ["P", 0.1195, 0.876, 0.4086], ["As", 0.381, 0.6366, 0.4027], ["P", 0.6295, 0.3815, 0.3962], ["As", 0.8859, 0.1258, 0.4109], ["P", 0.6324, 0.8777, 0.4029], ["As", 0.8803, 0.6205, 0.4022], ["Ga", 0.0107, 0.2457, 0.3614], ["Ga", 0.2484, 0.0059, 0.3634], ["Ga", 0.0085, 0.7542, 0.3586], ["Ga", 0.2536, 0.505, 0.3583], ["Ga", 0.5016, 0.2461, 0.3593], ["Ga", 0.7558, 0.0077, 0.3603], ["Ga", 0.5086, 0.7583, 0.3576], ["Ga", 0.7512, 0.5028, 0.3552], ["P", 0.125, 0.125, 0.3136], ["As", 0.375, 0.375, 0.3136], ["P", 0.125, 0.625, 0.3136], ["As", 0.375, 0.875, 0.3136], ["P", 0.625, 0.125, 0.3136], ["As", 0.875, 0.375, 0.3136], ["P", 0.625, 0.625, 0.3136], ["As", 0.875, 0.875, 0.3136], ["Ga", 0.0044, 0.0, 0.2688], ["Ga", 0.2456, 0.25, 0.2688], ["Ga", 0.0044, 0.5, 0.2688], ["Ga", 0.2456, 0.75, 0.2688], ["Ga", 0.5044, 0.0, 0.2688], ["Ga", 0.7456, 0.25, 0.2688], ["Ga", 0.5044, 0.5, 0.2688], ["Ga", 0.7456, 0.75, 0.2688], ["P", 0.125, 0.375, 0.224], ["As", 0.375, 0.125, 0.224], ["P", 0.125, 0.875, 0.224], ["As", 0.375, 0.625, 0.224], ["P", 0.625, 0.375, 0.224], ["As", 0.875, 0.125, 0.224], ["P", 0.625, 0.875, 0.224], ["As", 0.875, 0.625, 0.224], ["Ga", 0.0044, 0.25, 0.1792], ["Ga", 0.2456, 0.0, 0.1792], ["Ga", 0.0044, 0.75, 0.1792], ["Ga", 0.2456, 0.5, 0.1792], ["Ga", 0.5044, 0.25, 0.1792], ["Ga", 0.7456, 0.0, 0.1792], ["Ga", 0.5044, 0.75, 0.1792], ["Ga", 0.7456, 0.5, 0.1792], ["P", 0.125, 0.125, 0.1344], ["As", 0.375, 0.375, 0.1344], ["P", 0.125, 0.625, 0.1344], ["As", 0.375, 0.875, 0.1344], ["P", 0.625, 0.125, 0.1344], ["As", 0.875, 0.375, 0.1344], ["P", 0.625, 0.625, 0.1344], ["As", 0.875, 0.875, 0.1344], ["Ga", 0.0044, 0.0022, 0.0918], ["Ga", 0.2501, 0.2448, 0.0888], ["Ga", 0.0013, 0.5039, 0.089], ["Ga", 0.2478, 0.7488, 0.0871], ["Ga", 0.5072, 0.9979, 0.0873], ["Ga", 0.735, 0.2602, 0.0902], ["Ga", 0.493, 0.51, 0.0866], ["Ga", 0.7476, 0.7473, 0.0897], ["P", 0.1231, 0.3733, 0.048], ["As", 0.3825, 0.1255, 0.0387], ["P", 0.1307, 0.8892, 0.0467], ["As", 0.3581, 0.6217, 0.0349], ["P", 0.6191, 0.3879, 0.0414], ["As", 0.8639, 0.1262, 0.0509], ["P", 0.6335, 0.8719, 0.0437], ["As", 0.8692, 0.6245, 0.0408], ["Ga", 0.0013, 0.2406, 0.0096], ["Ga", 0.2308, 0.0245, 0.9951], ["Ga", 0.9853, 0.784, 0.0078], ["Ga", 0.2304, 0.4547, 0.989], ["Ga", 0.4782, 0.2867, 0.9963], ["Ga", 0.7709, 0.9906, 0.0006], ["Ga", 0.5142, 0.7445, 0.9986], ["Ga", 0.7163, 0.5274, 0.9919], ["Zr", 0.6204, 0.1497, 0.8391], ["Zr", 0.739, 0.2542, 0.9374], ["O", 0.14, 0.2788, 0.623], ["Mg", 0.1751, 0.8001, 0.7168], ["O", 0.9651, 0.3217, 0.7022], ["O", 0.6492, 0.1508, 0.4676], ["O", 0.6949, 0.3961, 0.7709], ["O", 0.1242, 0.8746, 0.775], ["Zr", 0.9786, 0.6476, 0.7707], ["O", 0.3011, 0.7768, 0.5029], ["O", 0.7621, 0.7838, 0.8999], ["Mg", 0.361, 0.59, 0.8623], ["Zr", 0.9201, 0.8591, 0.6508], ["O", 0.8287, 0.0458, 0.8283], ["O", 0.7531, 0.2548, 0.8722], ["O", 0.4797, 0.2571, 0.84], ["O", 0.3213, 0.923, 0.7218], ["O", 0.6149, 0.6401, 0.967], ["O", 0.261, 0.4444, 0.8322], ["Zr", 0.7181, 0.4117, 0.6188], ["Mg", 0.7949, 0.1093, 0.765], ["Mg", 0.94, 0.7861, 0.5293], ["Zr", 0.2557, 0.452, 0.6151], ["Mg", 0.4133, 0.3279, 0.9038], ["O", 0.3688, 0.8221, 0.5867], ["O", 0.32, 0.9255, 0.8547], ["O", 0.1417, 0.4908, 0.6637], ["Zr", 0.1999, 0.0516, 0.8733], ["Mg", 0.2718, 0.573, 0.781], ["Mg", 0.1648, 0.0496, 0.7573], ["O", 0.5163, 0.7608, 0.8838], ["Zr", 0.4309, 0.2133, 0.653], ["Mg", 0.2088, 0.6053, 0.5327], ["O", 0.14, 0.6125, 0.4723], ["Zr", 0.2173, 0.1794, 0.5687], ["O", 0.8787, 0.7691, 0.8042], ["Zr", 0.9649, 0.9305, 0.8038], ["Zr", 0.3488, 0.3259, 0.7937], ["Zr", 0.1404, 0.3194, 0.6944], ["O", 0.0317, 0.1089, 0.8988], ["O", 0.9142, 0.2807, 0.9599], ["Zr", 0.0784, 0.7212, 0.9007], ["O", 0.5755, 0.9939, 0.8644], ["O", 0.5887, 0.0219, 0.5981], ["O", 0.7616, 0.449, 0.9407], ["O", 0.6421, 0.6178, 0.4712], ["O", 0.2818, 0.2867, 0.5162], ["O", 0.7845, 0.8094, 0.689], ["Mg", 0.7384, 0.5181, 0.5149], ["Zr", 0.2133, 0.8826, 0.5549], ["O", 0.5422, 0.2305, 0.5409], ["Mg", 0.6026, 0.5897, 0.9009], ["Zr", 0.4582, 0.3816, 0.5405], ["O", 0.8921, 0.4641, 0.6184], ["Mg", 0.4629, 0.9425, 0.6341], ["O", 0.3214, 0.3442, 0.6719], ["O", 0.8516, 0.8672, 0.5819], ["O", 0.8745, 0.2588, 0.7919], ["O", 0.4686, 0.4878, 0.8903], ["Mg", 0.9875, 0.5937, 0.5825], ["O", 0.0588, 0.6729, 0.7168], ["O", 0.3279, 0.0834, 0.6244], ["Mg", 0.4717, 0.8492, 0.8311], ["Mg", 0.8189, 0.6762, 0.8558], ["O", 0.7746, 0.3563, 0.4931], ["O", 0.661, 0.6149, 0.6308], ["O", 0.1261, 0.6395, 0.8111], ["O", 0.0669, 0.7273, 0.9617], ["O", 0.3126, 0.1411, 0.7773], ["O", 0.4988, 0.055, 0.6825], ["O", 0.8587, 0.5672, 0.7222], ["O", 0.0296, 0.9491, 0.5152], ["O", 0.3639, 0.5527, 0.5644], ["Mg", 0.4671, 0.8002, 0.5262], ["O", 0.6012, 0.7574, 0.565], ["Mg", 0.3518, 0.8373, 0.9143], ["O", 0.7215, 0.0615, 0.9485], ["O", 0.6892, 0.4456, 0.6844], ["O", 0.3531, 0.3604, 0.9681], ["O", 0.619, 0.1307, 0.7758], ["O", 0.0864, 0.8859, 0.6714], ["Mg", 0.6847, 0.9288, 0.5544], ["O", 0.8508, 0.8346, 0.476], ["O", 0.2651, 0.2067, 0.8918], ["O", 0.8921, 0.0507, 0.6366], ["Mg", 0.7899, 0.4119, 0.8273], ["O", 0.3633, 0.306, 0.5923], ["O", 0.0859, 0.0919, 0.8178], ["O", 0.5435, 0.9487, 0.5075], ["O", 0.9375, 0.4885, 0.7989], ["O", 0.8546, 0.6288, 0.5415], ["O", 0.5115, 0.9031, 0.7725], ["Zr", 0.6278, 0.8824, 0.9133], ["O", 0.9054, 0.9105, 0.9795], ["Mg", 0.7627, 0.7041, 0.589], ["O", 0.7958, 0.2576, 0.5923], ["O", 0.0383, 0.2008, 0.5522], ["Zr", 0.4834, 0.6705, 0.6118], ["Mg", 0.9833, 0.5634, 0.673], ["Zr", 0.9393, 0.053, 0.5678], ["Mg", 0.0759, 0.4805, 0.8411], ["Mg", 0.5903, 0.5362, 0.7902], ["O", 0.4669, 0.2475, 0.7237], ["O", 0.6008, 0.2694, 0.6448], ["O", 0.6957, 0.5571, 0.8436], ["O", 0.2518, 0.7025, 0.8909], ["O", 0.9247, 0.688, 0.6314], ["O", 0.9353, 0.0176, 0.7473], ["O", 0.2197, 0.3965, 0.7478], ["O", 0.2156, 0.9585, 0.938], ["Zr", 0.6402, 0.2982, 0.7192], ["Mg", 0.9865, 0.3329, 0.5921], ["O", 0.1314, 0.1338, 0.7014], ["O", 0.3046, 0.04, 0.5377], ["O", 0.3049, 0.6619, 0.7256], ["O", 0.1194, 0.4395, 0.9457], ["O", 1.0, 0.3447, 0.8743], ["Zr", 0.4436, 0.7723, 0.7312], ["Mg", 0.4796, 0.0711, 0.5489], ["Zr", 0.7141, 0.6438, 0.6947], ["O", 0.4829, 0.8641, 0.9578], ["O", 0.6195, 0.4613, 0.5631], ["O", 0.1212, 0.4838, 0.5706], ["O", 0.7919, 0.0626, 0.5354], ["O", 0.1004, 0.736, 0.5574], ["Mg", 0.3514, 0.4938, 0.7063], ["Mg", 0.8758, 0.3969, 0.7485], ["Mg", 0.0242, 0.0031, 0.9471], ["O", 0.7612, 0.1727, 0.7045], ["O", 0.3963, 0.5498, 0.6474], ["Mg", 0.2195, 0.7956, 0.8235], ["O", 0.5913, 0.6576, 0.7413], ["Mg", 0.7136, 0.1256, 0.6324], ["O", 0.9645, 0.5906, 0.8834], ["Mg", 0.1151, 0.2668, 0.9233], ["Mg", 0.717, 0.2213, 0.531], ["Zr", 0.4505, 0.0573, 0.7444], ["O", 0.4922, 0.7825, 0.6653], ["Mg", 0.9468, 0.4512, 0.9268], ["O", 0.4365, 0.466, 0.7676], ["Mg", 0.9397, 0.1354, 0.6951], ["Zr", 0.9442, 0.1898, 0.8454], ["O", 0.1227, 0.0045, 0.5925], ["O", 0.1092, 0.1387, 0.9803], ["Mg", 0.1786, 0.0249, 0.6541], ["O", 0.3765, 0.705, 0.8076], ["O", 0.4347, 0.4174, 0.4748], ["O", 0.0655, 0.873, 0.8638], ["O", 0.5608, 0.2618, 0.9438]]}, "structure_after_r2scan": {"lattice_angstrom": [[11.115, 0.0, 0.0], [0.0, 11.115, 0.0], [0.0, 0.0, 31.014]], "sites_fractional": [["Ga", 0.9588, 0.9486, 0.4595], ["Ga", 0.3037, 0.2916, 0.4576], ["Ga", 0.0398, 0.5173, 0.4363], ["Ga", 0.2296, 0.7351, 0.449], ["Ga", 0.5526, 0.0167, 0.4536], ["Ga", 0.7406, 0.2621, 0.4437], ["Ga", 0.5244, 0.5132, 0.4402], ["Ga", 0.7372, 0.7345, 0.4452], ["P", 0.1466, 0.3652, 0.4058], ["As", 0.3841, 0.1231, 0.4128], ["P", 0.1147, 0.8733, 0.4086], ["As", 0.3772, 0.6344, 0.4032], ["P", 0.6267, 0.3776, 0.3963], ["As", 0.8844, 0.1211, 0.411], ["P", 0.6292, 0.874, 0.4028], ["As", 0.8767, 0.617, 0.4018], ["Ga", 0.0083, 0.2434, 0.3614], ["Ga", 0.2455, 0.0037, 0.3635], ["Ga", 0.0063, 0.7514, 0.3586], ["Ga", 0.2509, 0.5032, 0.3584], ["Ga", 0.4991, 0.2433, 0.3593], ["Ga", 0.7531, 0.0051, 0.3606], ["Ga", 0.5061, 0.7554, 0.3577], ["Ga", 0.7476, 0.4997, 0.3552], ["P", 0.125, 0.125, 0.3136], ["As", 0.375, 0.375, 0.3136], ["P", 0.125, 0.625, 0.3136], ["As", 0.375, 0.875, 0.3136], ["P", 0.625, 0.125, 0.3136], ["As", 0.875, 0.375, 0.3136], ["P", 0.625, 0.625, 0.3136], ["As", 0.875, 0.875, 0.3136], ["Ga", 0.0044, 0.0, 0.2688], ["Ga", 0.2456, 0.25, 0.2688], ["Ga", 0.0044, 0.5, 0.2688], ["Ga", 0.2456, 0.75, 0.2688], ["Ga", 0.5044, 0.0, 0.2688], ["Ga", 0.7456, 0.25, 0.2688], ["Ga", 0.5044, 0.5, 0.2688], ["Ga", 0.7456, 0.75, 0.2688], ["P", 0.125, 0.375, 0.224], ["As", 0.375, 0.125, 0.224], ["P", 0.125, 0.875, 0.224], ["As", 0.375, 0.625, 0.224], ["P", 0.625, 0.375, 0.224], ["As", 0.875, 0.125, 0.224], ["P", 0.625, 0.875, 0.224], ["As", 0.875, 0.625, 0.224], ["Ga", 0.0044, 0.25, 0.1792], ["Ga", 0.2456, 0.0, 0.1792], ["Ga", 0.0044, 0.75, 0.1792], ["Ga", 0.2456, 0.5, 0.1792], ["Ga", 0.5044, 0.25, 0.1792], ["Ga", 0.7456, 0.0, 0.1792], ["Ga", 0.5044, 0.75, 0.1792], ["Ga", 0.7456, 0.5, 0.1792], ["P", 0.125, 0.125, 0.1344], ["As", 0.375, 0.375, 0.1344], ["P", 0.125, 0.625, 0.1344], ["As", 0.375, 0.875, 0.1344], ["P", 0.625, 0.125, 0.1344], ["As", 0.875, 0.375, 0.1344], ["P", 0.625, 0.625, 0.1344], ["As", 0.875, 0.875, 0.1344], ["Ga", 0.0036, 0.0026, 0.0916], ["Ga", 0.2481, 0.2453, 0.0885], ["Ga", 0.9998, 0.5047, 0.0889], ["Ga", 0.2469, 0.7483, 0.0869], ["Ga", 0.5055, 0.9989, 0.0873], ["Ga", 0.7339, 0.2603, 0.0902], ["Ga", 0.4915, 0.5104, 0.0865], ["Ga", 0.7461, 0.7471, 0.0894], ["P", 0.1176, 0.3706, 0.0479], ["As", 0.3777, 0.1238, 0.0387], ["P", 0.1279, 0.8868, 0.0466], ["As", 0.3537, 0.6185, 0.0347], ["P", 0.6146, 0.3852, 0.0418], ["As", 0.8586, 0.1228, 0.0512], ["P", 0.628, 0.87, 0.044], ["As", 0.8651, 0.6212, 0.0401], ["Ga", 0.9948, 0.2369, 0.0095], ["Ga", 0.2253, 0.0226, 0.9945], ["Ga", 0.9801, 0.7822, 0.0081], ["Ga", 0.2221, 0.4495, 0.9881], ["Ga", 0.4722, 0.285, 0.9963], ["Ga", 0.7632, 0.988, 0.0009], ["Ga", 0.5087, 0.7421, 0.9989], ["Ga", 0.7083, 0.5232, 0.9918], ["Zr", 0.6054, 0.1474, 0.8389], ["Zr", 0.7304, 0.2494, 0.9375], ["O", 0.1294, 0.2713, 0.6222], ["Mg", 0.1608, 0.7921, 0.7165], ["O", 0.9528, 0.3192, 0.7018], ["O", 0.6444, 0.1448, 0.4665], ["O", 0.6802, 0.3888, 0.7712], ["O", 0.1126, 0.8692, 0.7746], ["Zr", 0.9634, 0.6405, 0.771], ["O", 0.2896, 0.7721, 0.503], ["O", 0.7501, 0.7827, 0.9008], ["Mg", 0.345, 0.5819, 0.8616], ["Zr", 0.9054, 0.8507, 0.6505], ["O", 0.8174, 0.0381, 0.8285], ["O", 0.7401, 0.2486, 0.8723], ["O", 0.4652, 0.2545, 0.8399], ["O", 0.3093, 0.9169, 0.7197], ["O", 0.6062, 0.635, 0.9676], ["O", 0.2475, 0.4377, 0.8317], ["Zr", 0.7069, 0.4006, 0.6179], ["Mg", 0.7812, 0.1017, 0.7653], ["Mg", 0.9292, 0.7804, 0.5297], ["Zr", 0.2446, 0.4451, 0.6147], ["Mg", 0.4009, 0.324, 0.9034], ["O", 0.356, 0.8153, 0.5865], ["O", 0.3073, 0.9196, 0.8543], ["O", 0.1263, 0.4837, 0.6618], ["Zr", 0.1887, 0.0468, 0.8726], ["Mg", 0.2567, 0.5667, 0.7802], ["Mg", 0.1495, 0.045, 0.7571], ["O", 0.5051, 0.7592, 0.8842], ["Zr", 0.4176, 0.2066, 0.6528], ["Mg", 0.1979, 0.5979, 0.5321], ["O", 0.1332, 0.6074, 0.4713], ["Zr", 0.2056, 0.1722, 0.5679], ["O", 0.8663, 0.7632, 0.8049], ["Zr", 0.9527, 0.9241, 0.8038], ["Zr", 0.3346, 0.3187, 0.7926], ["Zr", 0.1276, 0.3131, 0.6932], ["O", 0.02, 0.102, 0.8989], ["O", 0.9069, 0.2737, 0.9598], ["Zr", 0.0668, 0.7154, 0.8994], ["O", 0.5619, 0.9929, 0.8646], ["O", 0.5768, 0.0128, 0.5977], ["O", 0.754, 0.4422, 0.9417], ["O", 0.6372, 0.6113, 0.4703], ["O", 0.2707, 0.28, 0.5153], ["O", 0.7685, 0.8021, 0.688], ["Mg", 0.7309, 0.5095, 0.5142], ["Zr", 0.1991, 0.8763, 0.5545], ["O", 0.5294, 0.2206, 0.5393], ["Mg", 0.5861, 0.5902, 0.9006], ["Zr", 0.4475, 0.3734, 0.5401], ["O", 0.8789, 0.4548, 0.6166], ["Mg", 0.4517, 0.9359, 0.6348], ["O", 0.3088, 0.3397, 0.6711], ["O", 0.8401, 0.8593, 0.5821], ["O", 0.8614, 0.2517, 0.792], ["O", 0.4543, 0.4852, 0.8911], ["Mg", 0.9767, 0.5875, 0.5825], ["O", 0.0457, 0.663, 0.7175], ["O", 0.3159, 0.0755, 0.6247], ["Mg", 0.4593, 0.8442, 0.8311], ["Mg", 0.8044, 0.6729, 0.8567], ["O", 0.7696, 0.3477, 0.4931], ["O", 0.6461, 0.6051, 0.6297], ["O", 0.112, 0.6336, 0.8115], ["O", 0.0578, 0.7321, 0.9602], ["O", 0.299, 0.1336, 0.7771], ["O", 0.4904, 0.05, 0.6824], ["O", 0.8423, 0.5618, 0.7228], ["O", 0.0221, 0.9419, 0.5158], ["O", 0.3531, 0.5442, 0.5634], ["Mg", 0.4549, 0.7954, 0.5257], ["O", 0.5888, 0.7505, 0.5643], ["Mg", 0.3407, 0.8322, 0.9143], ["O", 0.7112, 0.0571, 0.9489], ["O", 0.6784, 0.4362, 0.6837], ["O", 0.3452, 0.3557, 0.9684], ["O", 0.6043, 0.1253, 0.7757], ["O", 0.0718, 0.877, 0.671], ["Mg", 0.6733, 0.9206, 0.554], ["O", 0.8449, 0.8294, 0.4756], ["O", 0.2519, 0.2025, 0.8913], ["O", 0.8774, 0.0428, 0.6369], ["Mg", 0.7763, 0.4073, 0.8279], ["O", 0.3519, 0.2982, 0.5917], ["O", 0.0731, 0.0871, 0.8177], ["O", 0.5337, 0.9427, 0.5069], ["O", 0.9238, 0.4813, 0.7988], ["O", 0.8445, 0.6224, 0.5409], ["O", 0.4975, 0.8962, 0.7721], ["Zr", 0.6167, 0.8829, 0.9137], ["O", 0.8988, 0.9091, 0.9812], ["Mg", 0.7499, 0.6946, 0.5883], ["O", 0.7823, 0.2449, 0.592], ["O", 0.0268, 0.1938, 0.5514], ["Zr", 0.4694, 0.6656, 0.6113], ["Mg", 0.9688, 0.554, 0.6737], ["Zr", 0.926, 0.0493, 0.5689], ["Mg", 0.0625, 0.4726, 0.8407], ["Mg", 0.5766, 0.5304, 0.7898], ["O", 0.4506, 0.2414, 0.7236], ["O", 0.587, 0.261, 0.6443], ["O", 0.6815, 0.5534, 0.8436], ["O", 0.2405, 0.6966, 0.8907], ["O", 0.9096, 0.6785, 0.6317], ["O", 0.9226, 0.0112, 0.7472], ["O", 0.2058, 0.3882, 0.7471], ["O", 0.2091, 0.9571, 0.9378], ["Zr", 0.6252, 0.2913, 0.7195], ["Mg", 0.9817, 0.3311, 0.5898], ["O", 0.1171, 0.1275, 0.7006], ["O", 0.2923, 0.0325, 0.5376], ["O", 0.2916, 0.6546, 0.7251], ["O", 0.1101, 0.4339, 0.9452], ["O", 0.986, 0.3385, 0.8743], ["Zr", 0.4298, 0.7651, 0.7312], ["Mg", 0.4671, 0.0623, 0.5489], ["Zr", 0.6994, 0.6358, 0.6935], ["O", 0.4735, 0.8607, 0.9584], ["O", 0.6109, 0.4492, 0.5617], ["O", 0.1087, 0.4748, 0.5696], ["O", 0.782, 0.0526, 0.5347], ["O", 0.089, 0.7275, 0.5575], ["Mg", 0.3421, 0.4869, 0.7061], ["Mg", 0.8611, 0.3892, 0.7484], ["Mg", 0.0178, 0.9974, 0.9477], ["O", 0.7493, 0.1692, 0.7053], ["O", 0.381, 0.5454, 0.6468], ["Mg", 0.2073, 0.7904, 0.8229], ["O", 0.5766, 0.6493, 0.7402], ["Mg", 0.6987, 0.1164, 0.6324], ["O", 0.9507, 0.5853, 0.8838], ["Mg", 0.1012, 0.2601, 0.9231], ["Mg", 0.705, 0.2117, 0.5299], ["Zr", 0.4364, 0.0498, 0.7439], ["O", 0.4805, 0.7749, 0.6651], ["Mg", 0.9368, 0.4462, 0.9269], ["O", 0.423, 0.4597, 0.7674], ["Mg", 0.9263, 0.1295, 0.6949], ["Zr", 0.9307, 0.1826, 0.8455], ["O", 0.1095, 0.9985, 0.5927], ["O", 0.1031, 0.1353, 0.9806], ["Mg", 0.1668, 0.0154, 0.6545], ["O", 0.3637, 0.6992, 0.8068], ["O", 0.427, 0.4108, 0.4743], ["O", 0.0555, 0.8672, 0.863], ["O", 0.5525, 0.2575, 0.9441]]}, "definitions": "The barrier for holes is the channel's valence edge less the insulator's, and that for electrons is the insulator's conduction edge less the channel's. By our own rule, the glass's valence edge passes over one filled level for every 20 anions, which in oxides usually puts it 0.2 to 0.7 eV under the highest, and with nitrogen can put it further. Its conduction edge passes over up to as many empty levels that are spread over fewer than ten atoms.", "run_times": ["r²SCAN and HSE06 on the channel's crystal in our DFT code (8 atoms): 49 s on 16 vCPUs (AMD EPYC).", "melt, quench and vibrations of the glass with PET-MAD, 6 runs (113 atoms): 1,947 to 2,046 s each on 4 vCPUs (AMD EPYC).", "r²SCAN relaxation of the glass in our DFT code, 6 runs (113 atoms): 136 to 338 s each on 16 vCPUs (AMD EPYC, Intel Xeon).", "levels of the glass in our DFT code, once with HSE06 and twice with dielectric-dependent PBE0, 6 runs (113 atoms): 216 to 600 s each on 16 vCPUs (AMD EPYC, Intel Xeon).", "melt and quench of the insulator on the channel with PET-MAD, 10 runs (237 atoms): 766 to 2,568 s each on 16 vCPUs (AMD EPYC, Intel Xeon).", "r²SCAN relaxation of the stack in our DFT code, 10 runs (237 atoms): 173 to 738 s each on 16 vCPUs (AMD EPYC, Intel Xeon)."]}